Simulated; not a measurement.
{"formula": "CaIrZn11", "space_group": "C2/m", "property": "orbital make-up of the electronic states", "method": {"name": "r²SCAN, with Löwdin's projections of the states", "program": "our DFT code", "known_error": "In our tests on 61 crystals, our DFT code and VASP agreed within 0.05 eV on a centre and 1 point on a share nine times in ten, but another choice of orbitals often changes a share by 10 to 60% of itself, and typically moves a centre by 0.1 eV, or by 0.3 for an early metal's d and 0.7 for a metal's p."}, "notes": ["Our DFT code projects the states on free atoms' orbitals, made orthogonal by Löwdin's method, and our own script averages over energy, so counts and shares are approximate.", "A shell's centre is the mean energy of the middle 80% of its filled states, over all its element's atoms, and its marks are the means around their 10% and 90% points. Its count includes its share of the bonds, so a formally empty shell has one too.", "In our tests against measurement (in arXiv:1505.05245 and arXiv:2007.11150), r²SCAN put the d states of Zn and Cd 1.6 to 3.2 eV too high.", "Energies are from the Fermi level, and states are counted down to −12 eV, or −17 for Zn 3d. A shell may have gaps between its marks, so its centre is a mean and needn't be a level. Weight in a distant band can pull a mark far out, and the centre too.", "Densities of states are of both spins, and are converged to about 5%, except beside narrow peaks and in dips. Those at the Fermi level are averaged over about 0.1 eV, so beside a steep edge they take in its tail.", "The empty d shell of Ca is projected on for the shares, and not for the counts.", "The d shell of Ca is wide enough to take in part of the neighbours' states, so its weight at the Fermi level can be too high.", "These states are calculated without spin–orbit coupling, which would split Ir 5d."], "caution": "Some of these results are doubtful; see the notes after them.", "values": {"filled_shells": {"Ir 5d": {"electrons_per_atom": 8.6, "centre_eV": -2.85, "lower_mark_eV": -5.6, "upper_mark_eV": -1.2}, "Zn 3d": {"electrons_per_atom": 10.0, "centre_eV": -7.71, "lower_mark_eV": -8.4, "upper_mark_eV": -7.2}}, "states_at_the_fermi_level_per_eV_per_atom": 0.36, "mean_states_per_eV_per_atom_in_ranges_from_the_fermi_level": {"−1.5 to 0 eV": 0.35, "−0.3 to 0 eV": 0.34, "0 to 0.3 eV": 0.33, "0 to 1.5 eV": 0.28}, "shares_at_the_fermi_level_percent": {"Ca 3d": 16, "Ir 5d": 12, "Zn 3d": 2, "the rest": 70}, "states_at_the_fermi_level_per_eV_per_atom_of_its_element": {"Ca 3d": 0.75, "Ir 5d": 0.57, "Zn 3d": 0.009}}, "structure": {"cell": {"a": 5.091, "b": 12.697, "c": 6.664, "beta": 111.6}, "sites": [["Ca", "2a", 0, 0, 0], ["Ir", "2c", 0, 0, 0.5], ["Zn", "2d", 0, 0.5, 0.5], ["Zn", "4e", 0.25, 0.25, 0], ["Zn", "8j", 0.1135, 0.3878, 0.2196], ["Zn", "8j", 0.1599, 0.1746, 0.3571]], "relaxed_in": "r²SCAN", "starting_structure": "a calculated one from the Alexandria database"}, "ground_state": {"method": "r²SCAN", "program": "our DFT code", "energy_above_hull_meV_per_atom": 33, "magnetic_order": "none"}, "notes_on_the_results": {"notes": ["Within 1.5 eV of the Fermi level the density of states, per eV and atom and averaged over about 0.1 eV, is highest (0.41) at −1.10 eV. Within 1.5 eV of the Fermi level it is lowest (0.21) at the upper end of that range.", "The rest of the states lies in shells that aren't named, such as most elements' outer s, or in no orbital, as between the atoms. At the Fermi level it is so large that the named shells are a poor description. Most metals' empty p shells aren't projected on, so their neighbours' counts and shares take in part of that weight."]}, "run_times": {"this_property": ["Our DFT code, r²SCAN single point with density of states, 2 runs (13 atoms, 384 k-points, 2,475-point k-mesh for the density of states): 70 to 74 s each on 16 vCPUs (AMD EPYC).", "Of these, the runs added for the analysis of the shells (methods run: r²SCAN) used 19 vCPU-minutes.", "Of these, the runs added for the analysis of the Fermi level (methods run: r²SCAN) used 20 vCPU-minutes.", "A calculation may also rest on runs that weren't added for it."]}}